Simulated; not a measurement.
{"fragment": "NH2NH", "formula": "H3N2", "covered_by": "F*, 14 in the cell, or 13.6 a nm²", "face": "Ir(111)", "about": "Part of a network of reactions for the thermal atomic layer deposition of Ir on itself. The slab was cut from the crystal at rev-vdW-DF2's lattice (a = 3.859 Å), and is 11.1 Å thick, with its lowest 67% of atoms held. In rev-vdW-DF2's tests of this slab with Cl, CO and an adatom, a finer k-mesh than the energies' moved an energy of adsorption by up to 0.02 eV (1.0%), a wider cell (where the site was the same) by 0.05 eV (2.3%), and more held layers by 0.06 eV (2.9%), where the percentages are of those energies' mean size.", "method": "Plane-wave PAW DFT in our DFT code. rev-vdW-DF2 made the structures and vibrations, from starts that learned potentials proposed, and r²SCAN+rVV10, optB88-vdW and RPBE are single points on those structures. optB88-vdW is close kin to rev-vdW-DF2, so their agreement shows little. RPBE has no dispersion, so it binds large fragments too weakly, to the slab and to each other. A star marks what is adsorbed. Energies are electronic, with no zero-point energy unless they say so. PET-MAD ran with D3 dispersion. The slab is Ir96, with its lowest 64 atoms held, in a cell of 1.03 nm² by 27.5 Å, with a dipole correction. Its k-mesh is 2×2 shifted for structures and 3×3 shifted for energies, which are extrapolated from a Gaussian smearing of 0.2 eV. Each energy had a search for lower electronic states. rev-vdW-DF2's also tested for a magnet, and the other methods have spin only where it found one. In a bond or a structure the slab's atoms are marked (s) and the layer's (l), and z is from the slab's highest atom under the layer alone. Atoms count as bonded within 1.22 times the sum of their covalent radii plus 0.1 Å, and hollows of different stacking aren't told apart. Wavenumbers are with the slab held still, so by the reduced mass the stretch of a bond to one of its atoms is too low, by up to about half where that atom is much the lighter. The layer is held still too, so the stretch of a heavy atom's bond to one of its light atoms can be several times too low. The layer's copies are spectators, and whatever the equation names is added to them. Every structure has that same count, which stay whole on the slab but are arranged anew, and its energy is taken against the layer alone, as its own search arranged it, which needn't be the lowest way. What is added can squeeze the spectators into the rest of a small cell, which can cost more than on a wide face at this coverage. Only a metal atom that is added, bare or in a complex, may bond to spectators, and not if one of its ligands is their like. Any other bond to one counts as another species, and so as another step. Whether such a layer would form, or last at a process's temperature, isn't tested here.", "the_layer_alone_in_rev-vdW-DF2": {"copies_by_their_bonds": {"F to 1 Ir": 14}}, "known_errors": ["Against 9 binding energies of H, O and small molecules on Ru, Rh and Ir, derived from measurements, the mean absolute error was 0.33 eV (29% of the mean size) in rev-vdW-DF2, 0.49 (43%) in r²SCAN+rVV10, 0.33 (29%) in optB88-vdW and 0.29 (25%) in RPBE. In rev-vdW-DF2, all of them were too strong. RPBE's error is mostly that of NH₃ and two alkanes, which it binds too weakly or not at all. In rev-vdW-DF2, 7 differences between them of over 0.2 eV (0.61 on average) were 25% off, and 100% had the right sign. So rev-vdW-DF2 missed our pass mark (0.2 eV and 25%, with differences under 50% off and 85% right in sign). Trends between faces are barely tested. No measured case had a halogen, a precursor or a large ligand, or was on Mo or a compound.", "That check is of clean faces. Among spectators only two values were checked, water's binding among O on Ru and CO's barrier to burning among O on Rh (with 0.44 of a layer, against the measured 0.5), and the mean absolute error was 0.18 eV (20% of the mean size) in rev-vdW-DF2, 0.33 (37%) in r²SCAN+rVV10, 0.18 (21%) in optB88-vdW and 0.27 (30%) in RPBE. These are too few for a pass.", "A lower arrangement may exist. A fragment that is no step's reactant has seldom had such a start.", "Of 161 random states and tops on covered faces, a search twice as long from another seed found one lower by over 0.1 eV for 29 (18%), by 1.12 eV at most, and only a higher one for 25. It found one for 1 of the 2 that had none.", "In 14 random cases with no spin in the narrower cells, VASP's r²SCAN+rVV10 gave the saddles' heights over their two ends within 0.008 eV of this program's on average (1.0% of their mean size), and 0.04 eV at worst."], "search": "The learned potential PET-MAD relaxed 56 starts, and then 32 changes to the lowest. Some were set aside, as it bonded to a spectator (1 start). Another learned potential relaxed the lowest again. DFT relaxed 4 of the proposed structures.", "reaction": "2 NH3(g) → NH2NH* + 1.5 H2(g)", "its_energy_eV": {"covered": {"rev-vdW-DF2": -0.96, "r²SCAN+rVV10": -1.12, "optB88-vdW": -1.01, "RPBE": 0.25, "range": "1.37 eV, 164% of their mean size (0.16 eV without RPBE)", "signs": "differ, but only by RPBE's"}, "clean": {"rev-vdW-DF2": 0.34, "r²SCAN+rVV10": 0.27, "optB88-vdW": 0.41, "RPBE": 1.41}}, "rise_from_the_clean_face_eV": {"rev-vdW-DF2": -1.3, "r²SCAN+rVV10": -1.39, "optB88-vdW": -1.42, "RPBE": -1.16, "range": "0.26 eV, 20% of their mean size (0.12 eV without RPBE)", "signs": "agree"}, "in_rev-vdW-DF2": {"bonded": "N to 1 Ir", "bonded_on_the_clean_face": "N to 2 Ir; N to 1 Ir", "bonds_to_the_slab_Å": {"N1–Ir(s)": [1.95]}, "own_bonds_Å": {"N1–H2": 1.07, "N1–N3": 1.26, "N3–H4": 1.07, "N3–H5": 1.03}, "bader_charge_e": 0.76, "bader_charges_e": {"N1": -0.36, "H2": 0.54, "N3": -0.45, "H4": 0.57, "H5": 0.46}, "work_function_eV": {"the_layer_alone": 8.56, "with_it": 6.91}, "wavenumbers_cm-1": "131 274 294 350 524 543 848 1050 1284 1453 1469 1591 2671 2677 3406", "to_the_nearest_spectators_Å": ["H4–F(l) 1.49", "H2–F(l) 1.53", "N1–F(l) 2.59"], "structure_Å": "N1 0.00 0.00 2.05; H2 -0.55 -0.88 2.31; N3 0.45 0.68 3.00; H4 0.99 1.57 2.76; H5 0.27 0.36 3.96; Ir(s) 0.13 0.22 0.11; F(l) 1.56 2.69 1.94; F(l) -1.30 -2.17 1.94; F(l) -2.58 0.17 1.91"}, "run_times": ["a search for a fragment's layers with the learned potential PET-MAD (118 atoms): 2,085 s on 16 vCPUs (AMD EPYC).", "anneals by molecular dynamics, and relaxations with a learned potential, and not DFT (110 atoms): 94 s on one shared H100.", "relaxations with a learned potential, and not DFT, 2 runs (110 to 115 atoms): 1 s each on one shared H100.", "rev-vdW-DF2 relaxation of a slab in our DFT code, 8 runs (110 to 115 atoms): 66 to 228 s each on 16 vCPUs (AMD EPYC, Intel Xeon).", "rev-vdW-DF2 single point on a slab in our DFT code, with a search for lower electronic states, 4 runs (110 to 115 atoms): 64 to 1,909 s each on 16 vCPUs (AMD EPYC, Intel Xeon).", "a search for a fragment's poses with the learned potential PET-MAD (101 atoms): 131 s on 16 vCPUs (AMD EPYC).", "a search for a fragment's poses among spectators with the learned potential PET-MAD (115 atoms): 381 s on 16 vCPUs (AMD EPYC).", "r²SCAN+rVV10 single point on a slab in our DFT code, with a search for lower electronic states, 2 runs (110 to 115 atoms): 295 to 309 s each on 16 vCPUs (AMD EPYC).", "optB88-vdW single point on a slab in our DFT code, with a search for lower electronic states, 2 runs (110 to 115 atoms): 61 to 163 s each on 16 vCPUs (AMD EPYC, Intel Xeon).", "RPBE single point on a slab in our DFT code, with a search for lower electronic states, 2 runs (110 to 115 atoms): 54 to 89 s each on 16 vCPUs (AMD EPYC, Intel Xeon).", "rev-vdW-DF2 force constants of an adsorbate by finite differences in our DFT code (115 atoms): 870 s on 16 vCPUs (AMD EPYC)."]}